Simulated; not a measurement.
{"formula": "Ag3Au12Sn", "space_group": "P4/mmm", "property": "electric field gradients and quadrupole couplings", "method": {"name": "r²SCAN", "program": "dft", "known_error": "These runs use's own PAW data, which differ from the ground state's."}, "notes": ["The gradients are for atoms at rest. Vzz is the tensor's principal value of largest size. A coupling is the size of eQVzz/h, for the isotope's tabulated quadrupole moment Q (Stone, IAEA, INDC(NDS)-0833, 2021). A site's number counts its element's sites in the structure's order.", "Spin–orbit coupling is left out, which can move the gradients at and beside Au and Sn. In our tests it moved some heavy elements' by next to nothing, and Bi's in Bi₂Se₃ by over half."], "caution": "Some of these results are doubtful; see the notes after them.", "structure": {"cell": {"a": 4.151, "c": 16.537}, "sites": [["Ag", "1a", 0, 0, 0], ["Ag", "2g", 0, 0, 0.2448], ["Au", "1c", 0.5, 0.5, 0], ["Au", "1d", 0.5, 0.5, 0.5], ["Au", "2h", 0.5, 0.5, 0.245], ["Au", "4i", 0, 0.5, 0.1223], ["Au", "4i", 0, 0.5, 0.3687], ["Sn", "1b", 0, 0, 0.5]], "relaxed_in": "r²SCAN", "starting_structure": "a calculated one from the Alexandria database"}, "values": {"sites": {"Ag1": {"Vzz_1e21_V_per_m2": 0.13, "asymmetry": 0.0}, "Ag2": {"Vzz_1e21_V_per_m2": null}, "Au1": {"Vzz_1e21_V_per_m2": -4.01, "asymmetry": 0.0, "Vzz_axis": "along c", "isotope": "197Au", "quadrupole_coupling_size_MHz": 53.0, "highest_NQR_line_MHz": 26.5}, "Au2": {"Vzz_1e21_V_per_m2": -8.6, "asymmetry": 0.0, "Vzz_axis": "along c", "isotope": "197Au", "quadrupole_coupling_size_MHz": 114, "highest_NQR_line_MHz": 56.9}, "Au3": {"Vzz_1e21_V_per_m2": -3.29, "asymmetry": 0.0, "Vzz_axis": "along c", "isotope": "197Au", "quadrupole_coupling_size_MHz": 43.5, "highest_NQR_line_MHz": 21.7}, "Au4": {"Vzz_1e21_V_per_m2": -4.6, "asymmetry": 0.19, "Vzz_axis": "at right angles to c", "isotope": "197Au", "quadrupole_coupling_size_MHz": 60.8, "highest_NQR_line_MHz": 30.6}, "Au5": {"Vzz_1e21_V_per_m2": -5.7, "asymmetry": 0.07, "Vzz_axis": "at right angles to c", "isotope": "197Au", "quadrupole_coupling_size_MHz": 75.4, "highest_NQR_line_MHz": 37.7}, "Sn": {"Vzz_1e21_V_per_m2": 2.66, "asymmetry": 0.0}}}, "ground_state": {"method": "r²SCAN", "program": "dft", "energy_above_hull_meV_per_atom": 28, "magnetic_order": "none"}, "notes_on_the_results": {"notes": ["In 10²¹ V/m², Vzz comes out as +0.33 (asymmetry 0.00) at Ag2. That isn't given as a value, since it changes much with the k-points.", "At Au3, a coarser mesh of k-points changes the gradient by 6%.", "By Löwdin's projections in the DFT code, Au2's d orbitals hold 9.72 electrons, and dxy + dx²−y² − (dxz + dyz)/2 − dz² is −0.05, with z along the axis of Vzz; Au4's d orbitals hold 9.79 electrons, and dxy + dx²−y² − (dxz + dyz)/2 − dz² is +0.01, with z along the axis of Vzz; Au5's d orbitals hold 9.76 electrons, and dxy + dx²−y² − (dxz + dyz)/2 − dz² is −0.01, with z along the axis of Vzz. These counts move charge from anions to cations, so they compare only between sites with like neighbours, and to about 0.03 electron. A positive imbalance makes Vzz more positive, but uneven p orbitals, which aren't counted, often outweigh it.", "The gradient at Au1, Au2, Au3, Au4 and Au5 is less sure than the known error says. Those of linear gold(I) were 11 to 38% too small, and those of square-planar gold(III) up to 1.9 mm/s off, most of all where the measured one is near zero.", "At Ag1 and Sn, a coarser mesh of k-points may change the gradient by up to a quarter, or by 0.04 × 10²¹ V/m² where it is small."]}, "run_times": {"this_property": ["r²SCAN single point with electric field gradients (16 atoms, 676 k-points): 1.8 min on 4 vCPUs (Intel Xeon).", "r²SCAN single point with electric field gradients on a coarser k-mesh as a check (16 atoms, 288 k-points): 75 s on 4 vCPUs (Intel Xeon).", "r²SCAN single point (16 atoms, 768 k-points): 52 s on 16 vCPUs (Intel Xeon).", "Together these used 26 vCPU-minutes."]}}